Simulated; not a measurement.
{"formula": "BiCu3Co4O12", "space_group": "Im-3", "property": "magnetic ground state among collinear orders", "method": {"name": "r²SCAN+U (U = 3 eV on Cu and 2.3 eV on Co)", "program": "dft", "known_error": "On oxides and halides with a U in our tests, it told rightly whether a magnet has a net moment or is an antiferromagnet in 158 of 184, missed measured ordered moments by 0.3 μB on average, and gave an order to 10 of 11 that really have none. Its competing phases and elements may have used any of our builds. Put on one zero, their energies agreed within 0.13 meV per atom in nine of ten, but about one magnetic run in fifty ended in another state."}, "notes": ["The values leave out spin–orbit coupling.", "r²SCAN+U puts Cu's and Ag's filled d levels too high, so such a compound's gap is typically 0.8 to 1.5 eV too narrow, and can close."], "caution": "Some of these results are doubtful; see the notes after them.", "structure": {"cell": {"a": 7.158}, "sites": [["Bi", "2a", 0, 0, 0], ["Cu", "6b", 0, 0.5, 0.5], ["Co", "8c", 0.25, 0.25, 0.25], ["O", "24g", 0, 0.1757, 0.3095]], "relaxed_in": "r²SCAN+U (U = 3 eV on Cu and 2.3 eV on Co)", "starting_structure": "a calculated one from the Alexandria database"}, "values": {"magnetic_order": "none", "kind_of_order_is_decided_in_this_method": true, "net_moment_μB_per_formula_unit": 0.0, "list_of_orders": [{"order": "weak moments", "energy_meV_per_magnetic_atom": 0}, {"order": "no moments", "energy_meV_per_magnetic_atom": 107}]}, "ground_state": {"method": "r²SCAN+U", "program": "dft", "energy_above_hull_meV_per_atom": 61}, "notes_on_the_results": {"notes": ["By their coarse meshes of k-points, the list's energies can be several meV off.", "It has no moments but a trace, of 0.06 μB. Its two spins still fill differently shaped orbitals. That is a mixture of low and high spin, which this method can give near a spin crossover, and which may not be real.", "This is the lowest state found from six collinear starts. The list's distances and energies, per magnetic atom, are from rougher runs with fewer k-points, on the structure relaxed from parallel spins. With the two compared states relaxed and with the full k-points, the best other state whose large spins aren't parallel, which has no moments, lies 95 meV per magnetic atom higher. The atoms that count as magnetic here are 1/3 of the Cu.", "A run that starts from free atoms' orbitals, with high parallel spins, ends instead in a metal with moments of 1.9 μB. That lies 35 meV per atom above the lowest state that a search of the orbitals finds, with both on a starting guess that a learned potential had relaxed and DFT hadn't."]}}